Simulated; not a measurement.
{"subject": "a clean grain boundary", "material": "Ir (fcc)", "boundary": "Σ17 (530)[001] symmetric tilt boundary", "method": "Plane-wave PAW DFT in our DFT code, at 0 K, without vibrations or spin–orbit coupling. The cell is a periodic bicrystal of 72 atoms, with two equivalent boundaries about 12 Å apart. r²SCAN relaxed its atoms (to 0.01 eV/Å, from a shaken start in place of the program's test for saddles) and its third vector, with the other two held at r²SCAN's bulk lattice. The boundary's energy is the bicrystal's excess over the perfect crystal, on the same k-points in the plane. The work of separation is the energy to part one boundary into two faces in the same repeat, so it has no plastic work and no larger reconstruction. The faces are as the cut leaves them, and may keep part of the boundary. r²SCAN relaxed the faces on a coarser mesh, and their energy is on the bicrystal's. The values in PBEsol and RPBE are single points on r²SCAN's structures, scaled evenly to each method's own bulk volume. The bicrystal's mesh has 80 k-points, a Gaussian smearing of 0.15 eV is extrapolated to none, and the smooth cutoff's middle is 570 eV in r²SCAN, 450 eV in PBEsol and 450 eV in RPBE. The search for lower electronic states was on for these energies.", "search": "Potentials only proposed the structures. 612 trials, many with annealing, varied the grains' slide and the boundary's number of atoms, in repeats of up to 2 coincidence cells. Most ran on the learned potential NEP89, and the learned potential PET-MAD ranked the best. The first two searches, which were independent, ended on the same energy. r²SCAN relaxed 5 candidates, and this is the lowest that ended soundly, or the simplest within 0.003 J/m² plus 0.7% of it. The cut is the weakest that the potential found among 59 flat and wavy ones, with the two weakest compared in r²SCAN.", "lab_check": "This sort missed its lab check, of clean boundaries in metals. The median of three of our higher-energy boundaries stood for a polycrystal. The energies were measured hot, and ours are at 0 K. Works of separation are unchecked.", "our_tests": "These are of samples from all our crystals. Of 62 boundaries searched again, about three times as long and from other seeds, 4 fell by 3 to 5% in energy and no other by over 1%. In 30, grains 1.7 times as thick changed the energy by 1.3% on average (at most 6.5%), and the excess volume by 0.03 Å (10% of its mean). Relaxing 13 again, with no symmetry and the program's own tolerances and test for saddles, left 12 within 0.5%, while one grain of the other transformed. On six, VASP's r²SCAN was within 3% of our DFT code's in the work of separation, and in the energy within 4%, or 0.003 J/m² for a twin of 0.02.", "geometry": {"relation": "The upper grain is the lower one turned by 180° about the boundary's normal.", "disorientation_deg": 28.1, "lower_grain's_directions": {"x": "[001]", "y": "[3-50]"}, "r²SCAN_lattice_constants_A": [3.845, 3.845, 3.845], "in_series": ["symmetric tilt about [001], at 61.9° (the tilt angle, which is 0° on (100))"]}, "boundary_energy_J_m2": {"r²SCAN": 1.942, "PBEsol": 2.084, "RPBE": 1.766}, "work_of_separation_J_m2": {"r²SCAN": 4.61, "PBEsol": 4.92, "RPBE": 3.75}, "agreement": "The methods agree on the sign of the boundary's energy, and span 16% of r²SCAN's value. The methods agree on the sign of the work of separation, and span 25% of r²SCAN's value.", "r²SCAN_form": {"about": "A bond joins atoms within 3.28 Å. An atom is disturbed if its nearest shells, of twelve or more atoms, lie, as a root mean square, over a tenth of the shortest bond from their places in either grain. A hole's radius is the distance from its middle to the nearest nucleus. Counts are for one boundary.", "excess_volume_A3_per_A2": 0.39, "repeat_in_coincidence_cells": 1, "repeat's_area_A2": 43.1, "the_boundary's_plane_is": "a glide plane", "disturbed_atoms_per_nm2": 32.5, "net_bonds_missing_per_nm2": 18.6, "bonds_cut_in_separation_per_nm2": 58.0, "shortest_distances_A": {"bicrystal": {"Ir–Ir": 2.45}, "bulk": {"Ir–Ir": 2.72}}, "roomiest_hole's_radius_A": {"bicrystal": 2.2, "bulk": 1.92}}, "r²SCAN_sites": {"about": "The 8 most disturbed of the boundary's unlike sites, and then the bulk's.", "columns": ["element", "height_over_the_boundary_A", "in_each_repeat", "bonds", "shortest_bond_A", "mean_bond_A", "voronoi_volume_A3", "bader_charge_e"], "rows": [["Ir", 0.45, 2, 12, 2.69, 2.88, 17.1, 0.02], ["Ir", 0.59, 2, 10, 2.45, 2.67, 14.4, -0.04], ["Ir", 1.83, 2, 10, 2.45, 2.67, 14.8, -0.02], ["Ir", 0.68, 2, 11, 2.63, 2.72, 15.1, -0.02], ["Ir", 2.56, 2, 11, 2.65, 2.77, 15.9, -0.03], ["Ir", 1.31, 2, 11, 2.64, 2.73, 15.6, 0.03], ["Ir", 2.06, 2, 12, 2.58, 2.77, 14.7, 0.0], ["Ir", 3.66, 2, 11, 2.68, 2.71, 14.7, -0.02], ["Ir", "bulk", null, 12, 2.72, 2.72, 14.2, 0.0]]}, "r²SCAN_other_forms": [{"repeat_in_coincidence_cells": 2, "boundary_energy_J_m2": 1.959, "excess_volume_A3_per_A2": 0.43}, {"repeat_in_coincidence_cells": 2, "boundary_energy_J_m2": 2.016, "excess_volume_A3_per_A2": 0.43}], "r²SCAN_structure": {"about": "The relaxed bicrystal, in Cartesian Å. One boundary lies at z = 12.26, and the other at about 0.", "cell": [[3.845, 0.0, 0.0], [0.0, 11.21, 0.0], [0.0, 0.0, 24.521]], "atoms": ["Ir 0.96 2.32 0.45", "Ir 0.96 10.65 0.59", "Ir 2.88 6.32 0.68", "Ir 2.88 8.88 1.31", "Ir 0.96 4.63 1.83", "Ir 2.88 0.34 2.06", "Ir 0.96 7.26 2.31", "Ir 2.88 2.93 2.56", "Ir 0.96 9.89 3.03", "Ir 2.88 5.59 3.36", "Ir 0.96 1.33 3.66", "Ir 2.88 8.26 3.98", "Ir 0.96 3.92 4.35", "Ir 2.88 10.88 4.68", "Ir 0.96 6.59 4.95", "Ir 2.88 2.31 5.28", "Ir 0.96 9.22 5.67", "Ir 2.88 4.93 5.97", "Ir 0.96 0.67 6.29", "Ir 2.88 7.59 6.60", "Ir 0.96 3.29 6.98", "Ir 2.88 10.22 7.31", "Ir 0.96 5.93 7.59", "Ir 2.88 1.68 7.91", "Ir 0.96 8.56 8.28", "Ir 2.88 4.27 8.60", "Ir 0.96 0.01 8.90", "Ir 2.88 6.92 9.23", "Ir 0.96 2.67 9.70", "Ir 2.88 9.55 9.95", "Ir 0.96 5.27 10.20", "Ir 2.88 0.98 10.43", "Ir 0.96 7.93 10.95", "Ir 0.96 10.50 11.58", "Ir 2.88 6.16 11.67", "Ir 2.88 3.28 11.81", "Ir 2.88 8.89 12.71", "Ir 2.88 0.56 12.85", "Ir 0.96 4.89 12.94", "Ir 0.96 2.33 13.57", "Ir 2.88 6.58 14.09", "Ir 0.96 10.87 14.32", "Ir 2.88 3.95 14.57", "Ir 0.96 8.28 14.82", "Ir 2.88 1.32 15.29", "Ir 0.96 5.62 15.62", "Ir 2.88 9.88 15.92", "Ir 0.96 2.95 16.24", "Ir 2.88 7.29 16.61", "Ir 0.96 0.33 16.94", "Ir 2.88 4.62 17.21", "Ir 0.96 8.90 17.54", "Ir 2.88 1.99 17.93", "Ir 0.96 6.28 18.23", "Ir 2.88 10.54 18.55", "Ir 0.96 3.62 18.86", "Ir 2.88 7.92 19.24", "Ir 0.96 0.99 19.58", "Ir 2.88 5.28 19.85", "Ir 0.96 9.53 20.17", "Ir 2.88 2.65 20.54", "Ir 0.96 6.94 20.86", "Ir 2.88 11.20 21.16", "Ir 0.96 4.29 21.49", "Ir 2.88 8.54 21.96", "Ir 0.96 1.66 22.21", "Ir 2.88 5.94 22.46", "Ir 0.96 10.23 22.69", "Ir 2.88 3.28 23.21", "Ir 2.88 0.71 23.84", "Ir 0.96 5.05 23.93", "Ir 0.96 7.93 24.07"]}, "run_times": ["search for the boundary's low forms, on the learned potential NEP89 (in LAMMPS) and the learned potential PET-MAD, 2 runs: 344 to 448 s each on 16 vCPUs (AMD EPYC).", "r²SCAN relaxation of the bulk, in our DFT code (1 atoms): 14 s on 16 vCPUs (AMD EPYC).", "r²SCAN relaxation of one form of the boundary, with single points of it and of the perfect crystal, in our DFT code, 2 runs (72 to 74 atoms): 453 to 491 s each on 16 vCPUs (AMD EPYC).", "r²SCAN relaxation of one form of the boundary, with single points of it and of the perfect crystal, in our DFT code, 3 runs (140 to 142 atoms): 352 to 792 s each on 32 vCPUs (AMD EPYC).", "r²SCAN single points of the bicrystal and the perfect crystal, in our DFT code (72 atoms): 1,897 s on 16 vCPUs (AMD EPYC).", "search for the weakest cut, on the learned potential PET-MAD (72 atoms): 126 s on 16 vCPUs (AMD EPYC).", "r²SCAN relaxation and single point of the cleaved cell, in our DFT code, 2 runs (72 atoms): 1,760 to 2,694 s each on 16 vCPUs (AMD EPYC).", "PBEsol relaxation of the bulk, in our DFT code (1 atoms): 16 s on 16 vCPUs (AMD EPYC).", "PBEsol single points of the bicrystal and the perfect crystal, in our DFT code (72 atoms): 717 s on 16 vCPUs (AMD EPYC).", "PBEsol single point of the cleaved cell, in our DFT code (72 atoms): 434 s on 16 vCPUs (AMD EPYC).", "RPBE relaxation of the bulk, in our DFT code (1 atoms): 12 s on 16 vCPUs (AMD EPYC).", "RPBE single points of the bicrystal and the perfect crystal, in our DFT code (72 atoms): 605 s on 16 vCPUs (AMD EPYC).", "RPBE single point of the cleaved cell, in our DFT code (72 atoms): 491 s on 16 vCPUs (AMD EPYC).", "r²SCAN single points of the bicrystal and the perfect crystal, in our DFT code, 2 runs (140 to 142 atoms): 1,143 to 2,983 s each on 32 vCPUs (AMD EPYC)."]}